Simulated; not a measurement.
{"formula": "MoOF3", "space_group": "Cm", "property": "electric field gradients and quadrupole couplings", "method": {"name": "r²SCAN+U+rVV10 (U = 2.7 eV on Mo)", "program": "dft", "known_error": "In our tests on 74 crystals, none a known magnet or with a U, 83 quadrupole couplings lay typically 10% from the measured ones, but small ones can be far off, and in four salts with nearly degenerate d orbitals Fe's Mössbauer splittings were mostly 1.6 to 3 times too large."}, "notes": ["The gradients are for atoms at rest. Vzz is the tensor's principal value of largest size. A coupling is the size of eQVzz/h, for the isotope's tabulated quadrupole moment Q (Stone, IAEA, INDC(NDS)-0833, 2021). A site's number counts its element's sites in the structure's order.", "The gradients are those of the magnetic state, whose order, uneven filling of the orbitals or slight distortion can give a site a gradient or an asymmetry that the structure's symmetry forbids. Where it makes a site's atoms differ, the largest is given. An NQR line leaves out the hyperfine field of that order, which would split it.", "The remaining notes are on the crystal's structure and ground state.", "r²SCAN+U+rVV10 can choose the wrong magnetic order, or give one to a crystal that really has none.", "With a U, an order of the d orbitals can distort a crystal far more than it really does."], "caution": "Some of these results are doubtful; see the notes after them.", "structure": {"cell": {"a": 5.554, "b": 8.031, "c": 5.56, "beta": 90.1}, "sites": [["Mo", "2a", 0, 0, 0], ["Mo", "2a", 0.4527, 0, 0.501], ["O", "2a", 0.1994, 0, 0.2407], ["O", "2a", 0.2005, 0, 0.7599], ["F", "2a", 0.7046, 0, 0.2515], ["F", "2a", 0.7093, 0, 0.7652], ["F", "4b", 0.4223, 0.2769, 0.0099], ["F", "4b", 0.4543, 0.2342, 0.5099]], "relaxed_in": "r²SCAN+U+rVV10 (U = 2.7 eV on Mo)", "starting_structure": "a calculated one from the Alexandria database"}, "values": {"sites": {"Mo1": {"Vzz_1e21_V_per_m2": 8.13, "asymmetry": 0.25, "isotope": "95Mo", "quadrupole_coupling_size_MHz": 4.32, "highest_NQR_line_MHz": 1.28}, "Mo2": {"Vzz_1e21_V_per_m2": 16.4, "asymmetry": 0.14, "isotope": "95Mo", "quadrupole_coupling_size_MHz": 8.73, "highest_NQR_line_MHz": 2.61}, "O1": {"Vzz_1e21_V_per_m2": 2.41, "asymmetry": 1.0, "isotope": "17O", "quadrupole_coupling_size_MHz": 1.49, "highest_NQR_line_MHz": 0.396}, "O2": {"Vzz_1e21_V_per_m2": 3.42, "asymmetry": 0.55, "Vzz_axis": "towards a neighbouring Mo", "isotope": "17O", "quadrupole_coupling_size_MHz": 2.12, "highest_NQR_line_MHz": 0.603}, "F1": {"Vzz_1e21_V_per_m2": 13.2, "asymmetry": 0.11}, "F2": {"Vzz_1e21_V_per_m2": 13.7, "asymmetry": 0.17}, "F3": {"Vzz_1e21_V_per_m2": 9.25, "asymmetry": 0.16}, "F4": {"Vzz_1e21_V_per_m2": -7.72, "asymmetry": 0.62}}}, "ground_state": {"method": "r²SCAN+U+rVV10", "program": "dft", "energy_above_hull_meV_per_atom": 2, "magnetic_order": "antiferromagnetic"}, "notes_on_the_results": {"notes": ["By Löwdin's projections, O1's p orbital along the axis of Vzz holds 1.53 electrons, and the two across it 1.58 each on average; O2's p orbital along the axis of Vzz holds 1.53 electrons, and the two across it 1.60 each on average. These counts move charge from anions to cations, so they compare only between sites with like neighbours, and to about 0.03 electron. In our tests an imbalance of under 0.2 electron followed the gradient poorly.", "Where the asymmetry is near 1, Vzz's sign and axis say little.", "The remaining notes are on the crystal's structure and ground state.", "The crystal's relaxation began in space group Cmcm with 10 atoms in the primitive cell, and didn't keep that symmetry.", "The electrons with a U may settle in several states, and this is the lowest that a search found in this cell.", "The gap in r²SCAN+U+rVV10 may be too narrow, but a U on Mo or W can also open a gap in a crystal that is really a metal."]}, "run_times": {"this_property": ["r²SCAN+U+rVV10 single point with electric field gradients (20 atoms, 168 k-points, spin-polarised): 52 s on 16 vCPUs (AMD EPYC).", "r²SCAN+U+rVV10 single point (20 atoms, 168 k-points, spin-polarised): 55 s on 16 vCPUs (AMD EPYC).", "Together these used 29 vCPU-minutes."]}}